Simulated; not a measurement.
{"material": "amorphous Si₁₉In₁₄As₇Se₆₀", "family": "selector and phase-change alloys", "design": {"base": "Se", "second": "Si", "second_percent": 19, "third": "As", "third_percent": 7, "fourth": "In", "fourth_percent": 14}, "nominal_atomic_percent": {"As": 7.0, "In": 14.0, "Se": 60.0, "Si": 19.0}, "method": "One cell of this glass, which learned potentials quenched from the melt and DFT then relaxed. One cell's values scatter about the glass's. The melts were cooled under a load, which was chosen to bring six trial glasses near their measured densities. So fast a quench leaves more disorder than a real glass has, and the composition may really crystallise or unmix. VASP then calculated the cells in r²SCAN+rVV10 at one k-point, without spin. A cell counts as relaxed if no force is over 0.15 eV/Å. A learned potential proposes how the ions follow a strain or a field, and directions in which it slides are pinned. That can leave one cell's modulus a fifth too high. The moduli are Voigt's averages, an upper bound. Neighbours are counted within 0.4 Å of the sum of their covalent radii but not across four-membered rings, and their means are over the atoms. The mean bond length averages each kind of bond's median. The formation energy is from the elements' crystals and molecules, whose runs had their own cutoff and k-meshes, with no correction. The electrons' responses are plain r²SCAN's. The spectrum is of independent electrons on a finer mesh, with the empty bands raised by HSE06's shift. Tauc's line is fitted where α is 100,000 to 400,000 per cm. The index is at 1550 nm, from that spectrum alone. The index leaves out the defects' absorption, below the Tauc gap or under 0.25 eV in r²SCAN. A nearly gapless cell's index can be a fifth from the others'.", "check_against_measurements": {"summary": "Against measurements on chalcogenide films and glasses, this method's mean error, and its root-mean-square error in a change, were: density 3% low and 4% (32 cases, and 1 with no value); Young's modulus 14% low and 20% (32 cases); index 7% high and 11% (18 cases); dielectric constant κ 4% high and 24% (8 cases, and 2 with no value); Tauc gap 22% low and 29% (27 cases). Over amorphous materials of all sorts, they were 1% high and 2% for 50 bond lengths, and 1% high and 13% for 53 coordination numbers. Between like materials the Tauc gap did no better than predicting no change. There were too few cases to judge dielectric constant κ. No formation energy or thermal conductivity was compared.", "properties": {"density": {"bar": "met", "least_change_taken_as_resolved": "10%"}, "Young's modulus": {"bar": "missed, with an error in a change of 20%, against a bar of 13% and 44% for predicting no change", "least_change_taken_as_resolved": "22%"}, "refractive index": {"bar": "missed, with an error in a change of 11%, against a bar of 3.5% and 22% for predicting no change", "least_change_taken_as_resolved": "13%"}, "mean bond length": {"bar": "missed, with an error in a change of 2.7% among films, against a bar of 2% and 22% for predicting no change", "least_change_taken_as_resolved": "4%"}, "mean coordination number": {"bar": "missed, with an error in a change of 13% (15% among films), against a bar of 10% and 69% for predicting no change", "least_change_taken_as_resolved": "17%"}}, "failed": {"Tauc gap, between like materials": "an error in a change of 29%, against a bar of 9% and 24% for predicting no change"}}, "atoms_in_the_cell": {"As": 7, "In": 15, "Se": 61, "Si": 19}, "density_g_per_cm3": 4.099, "youngs_modulus_gpa": 17.2, "mean_coordination": 2.941, "mean_bond_length_angstrom": 2.471, "formation_energy_ev_per_atom": -0.407, "bulk_modulus_gpa": 15.322, "shear_modulus_gpa": 6.55, "failures": [], "structure_from_the_learned_potential": {"cubic_cell_side_angstrom": 14.448, "positions_angstrom": {"As": [[13.858, 1.628, 12.272], [11.23, 12.093, 8.229], [7.628, 12.347, 6.834], [9.943, 12.334, 6.031], [7.368, 13.587, 9.678], [6.535, 14.132, 12.018], [6.594, 12.436, 4.555]], "In": [[3.386, 5.31, 11.133], [2.472, 1.552, 0.742], [12.39, 3.405, 9.117], [2.951, 13.141, 9.038], [3.444, 13.074, 4.405], [1.455, 9.726, 8.603], [4.678, 9.534, 10.878], [6.646, 6.686, 11.171], [13.594, 5.978, 6.67], [13.753, 10.979, 4.158], [9.358, 8.745, 12.684], [13.387, 13.786, 13.572], [10.478, 0.02, 10.842], [2.122, 5.439, 1.995], [6.68, 3.25, 5.086]], "Se": [[11.029, 3.807, 11.782], [11.692, 8.609, 11.6], [5.135, 3.114, 10.894], [12.575, 6.12, 9.231], [2.97, 7.74, 1.312], [11.729, 1.713, 4.403], [2.707, 3.903, 3.95], [8.834, 0.478, 2.546], [9.826, 12.033, 10.245], [7.34, 9.146, 10.968], [8.286, 1.174, 5.967], [3.233, 9.711, 13.019], [5.341, 0.296, 8.558], [13.351, 11.715, 12.11], [11.443, 10.938, 2.972], [12.929, 0.976, 10.143], [6.521, 9.443, 0.232], [0.754, 8.472, 10.789], [13.766, 9.406, 0.324], [7.87, 2.99, 13.42], [8.529, 1.216, 9.656], [0.958, 4.674, 10.806], [2.655, 0.341, 11.027], [12.977, 6.089, 13.394], [4.98, 2.158, 0.369], [4.501, 7.07, 9.618], [5.738, 6.01, 3.175], [3.988, 10.705, 8.678], [8.132, 11.435, 2.961], [11.766, 5.415, 5.027], [7.566, 10.003, 7.291], [11.408, 9.715, 7.876], [1.418, 3.875, 14.342], [8.291, 5.058, 10.118], [8.776, 4.104, 3.832], [10.479, 0.345, 13.435], [0.31, 12.138, 9.094], [12.18, 2.909, 0.917], [10.331, 3.228, 7.599], [5.197, 4.607, 6.66], [13.279, 13.032, 5.708], [13.99, 3.197, 6.93], [5.034, 5.698, 13.217], [13.006, 13.711, 1.646], [13.922, 5.869, 2.305], [10.139, 10.751, 14.115], [10.825, 7.397, 1.814], [5.287, 1.398, 3.866], [2.117, 14.258, 6.806], [4.813, 12.317, 1.244], [1.371, 6.834, 7.662], [13.405, 8.39, 4.552], [9.543, 8.286, 4.907], [1.42, 11.474, 2.689], [3.094, 7.356, 5.092], [5.067, 12.229, 12.047], [1.785, 13.674, 14.223], [8.686, 6.377, 13.676], [1.56, 10.543, 6.093], [1.63, 0.778, 3.079], [5.072, 9.725, 3.855]], "Si": [[9.692, 10.0, 6.397], [11.783, 2.189, 13.227], [0.663, 12.517, 6.864], [5.668, 3.468, 13.127], [9.513, 1.994, 4.108], [8.928, 4.654, 12.222], [11.898, 3.371, 5.971], [12.137, 10.149, 13.209], [4.822, 0.81, 10.713], [4.251, 7.754, 3.157], [0.781, 13.477, 1.851], [0.346, 6.554, 9.695], [13.686, 4.533, 0.429], [12.864, 7.406, 0.815], [4.203, 5.394, 4.795], [6.189, 10.675, 2.111], [11.362, 8.798, 3.599], [7.185, 0.226, 4.115], [4.932, 10.93, 13.909]]}}, "structure_relaxed_by_dft": {"cubic_cell_side_angstrom": 14.546, "positions_angstrom": {"As": [[13.947, 1.67, 12.421], [11.579, 12.361, 8.116], [7.925, 12.516, 6.941], [10.181, 12.472, 5.963], [7.418, 13.778, 9.864], [6.528, 14.284, 12.194], [6.765, 12.434, 4.74]], "In": [[3.315, 5.278, 11.292], [2.414, 1.536, 0.753], [12.862, 3.513, 8.993], [2.944, 13.153, 9.197], [3.401, 12.961, 4.336], [1.408, 9.747, 8.614], [4.558, 9.504, 11.049], [6.641, 6.723, 11.495], [13.473, 6.282, 6.542], [13.994, 11.016, 4.269], [9.36, 8.858, 12.812], [13.366, 13.867, 13.643], [10.643, 0.22, 10.747], [2.09, 5.467, 1.985], [6.713, 3.187, 4.906]], "Se": [[11.001, 3.804, 11.834], [11.707, 8.63, 11.742], [5.103, 3.14, 11.033], [12.594, 6.178, 9.26], [2.834, 7.836, 1.356], [11.846, 1.776, 4.302], [2.825, 3.88, 3.865], [8.961, 0.32, 2.58], [10.205, 12.286, 10.115], [7.263, 9.21, 11.15], [8.396, 1.244, 5.937], [3.126, 9.921, 13.167], [5.39, 0.216, 8.741], [13.467, 11.713, 12.262], [11.643, 10.93, 3.126], [13.175, 1.121, 10.199], [6.469, 9.583, 0.226], [0.691, 8.55, 10.884], [13.817, 9.383, 0.363], [7.851, 3.054, 13.608], [8.498, 1.358, 9.835], [0.859, 4.729, 10.805], [2.632, 0.37, 11.117], [12.987, 6.076, 13.54], [4.952, 2.065, 0.353], [4.495, 7.056, 9.828], [5.731, 6.134, 3.049], [3.955, 10.702, 8.809], [8.151, 11.442, 3.003], [11.393, 5.42, 5.282], [7.937, 10.202, 7.583], [11.818, 9.965, 7.801], [1.38, 3.895, 14.425], [8.215, 5.094, 10.273], [8.787, 4.028, 3.575], [10.576, 0.335, 13.406], [0.315, 12.2, 9.124], [12.244, 2.858, 0.906], [10.756, 2.682, 7.738], [5.337, 4.616, 6.53], [13.579, 13.267, 5.607], [14.219, 3.518, 6.651], [4.899, 5.668, 13.447], [13.023, 13.751, 1.655], [13.951, 5.807, 2.365], [10.216, 10.834, 14.258], [10.866, 7.434, 1.903], [5.365, 1.19, 3.857], [2.286, 14.353, 6.946], [4.864, 12.504, 1.255], [1.247, 7.019, 7.69], [13.604, 8.305, 4.558], [9.714, 8.396, 5.079], [1.384, 11.476, 2.533], [3.13, 7.349, 5.114], [5.086, 12.35, 12.117], [1.705, 13.767, 14.295], [8.601, 6.455, 13.76], [1.615, 10.684, 6.083], [1.61, 0.705, 3.088], [5.0, 9.833, 3.846]], "Si": [[9.958, 10.172, 6.485], [11.828, 2.232, 13.287], [0.758, 12.684, 6.903], [5.631, 3.468, 13.288], [9.609, 1.973, 4.025], [8.927, 4.668, 12.349], [11.999, 3.36, 5.968], [12.203, 10.171, 13.346], [4.806, 0.82, 10.871], [4.199, 7.844, 3.147], [0.714, 13.524, 1.827], [0.266, 6.67, 9.734], [13.73, 4.508, 0.452], [12.895, 7.391, 0.876], [4.279, 5.418, 4.709], [6.17, 10.8, 2.125], [11.503, 8.782, 3.7], [7.315, 0.108, 4.171], [4.89, 11.105, 14.004]]}}, "run_times": ["melt and quench on a learned NEP in LAMMPS, and an anneal on PET-MAD-S 1.6, 6 runs (98 to 102 atoms): 1,033 to 1,262 s each on 4 vCPUs (AMD EPYC).", "r²SCAN+rVV10 relaxation in VASP, 6 runs (98 to 102 atoms): 367 to 1,072 s each on 16 vCPUs (AMD EPYC, Intel Xeon).", "r²SCAN response to a field in VASP, 4 runs (98 to 102 atoms): 942 to 2,856 s each on 16 vCPUs (AMD EPYC, Intel Xeon).", "r²SCAN+rVV10 force constants in VASP, 4 runs (98 to 102 atoms): 541 to 968 s each on 16 vCPUs (AMD EPYC).", "r²SCAN+rVV10 elastic constants in VASP, 6 runs (98 to 102 atoms): 629 to 1,277 s each on 16 vCPUs (AMD EPYC, Intel Xeon).", "HSE06 levels in VASP, 4 runs (98 to 102 atoms): 155 to 253 s each on 16 vCPUs (AMD EPYC, Intel Xeon).", "r²SCAN optical spectrum in VASP, 4 runs (98 to 102 atoms): 356 to 568 s each on 16 vCPUs (AMD EPYC, Intel Xeon)."]}